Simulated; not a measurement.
{"formula": "SrCaCu2F8", "space_group": "I-4", "property": "magnetic ground state among collinear orders", "method": {"name": "r²SCAN+U (U = 3 eV on Cu)", "program": "dft", "known_error": "It can choose the wrong order, or give one to a crystal that really has none, and on three antiferromagnets of divalent Cu in our tests, r²SCAN with a U made the strongest coupling 1.3 to 1.9 times the measured one. Its competing phases and elements may have used any of our builds. Put on one zero, their energies agreed within 0.13 meV per atom in nine of ten, but about one magnetic run in fifty ended in another state."}, "notes": ["The moments are spins alone, and a site's is that within a sphere whose radius is about 0.4 of its atom's shortest bond.", "A label such as Cu1 counts that element's sites, in the structure's order.", "In our tests on five chlorides and bromides, the gap in r²SCAN with a U was up to 1.5 eV too narrow. We have tested no fluoride, whose gap may be several eV too narrow."], "caution": "Some of these results are doubtful; see the notes after them.", "values": {"magnetic_order": "ferrimagnetic", "kind_of_order_is_decided_in_this_method": true, "net_moment_μB_per_formula_unit": 0.0, "site_moments_μB": {"Cu1": 0.8, "Cu2": -0.8, "F1": 0.04, "F2": -0.04}, "list_of_orders": [{"order": "the ground state's order (spins opposed in all of the Cu1–Cu2 pairs at 3.84 Å, none of the Cu1–Cu1 pairs at 5.52 Å and none of the Cu2–Cu2 pairs at 5.52 Å)", "energy_meV_per_magnetic_atom": -0.5}, {"order": "spins opposed in 1/4 of the Cu1–Cu2 pairs at 3.84 Å, half of the Cu1–Cu1 pairs at 5.52 Å and half of the Cu2–Cu2 pairs at 5.52 Å", "energy_meV_per_magnetic_atom": -0.4}, {"order": "spins opposed in half of the Cu1–Cu2 pairs at 3.84 Å, none of the Cu1–Cu1 pairs at 5.52 Å and none of the Cu2–Cu2 pairs at 5.52 Å", "energy_meV_per_magnetic_atom": -0.3}, {"order": "parallel spins", "energy_meV_per_magnetic_atom": 0}]}, "structure": {"cell": {"a": 5.521, "c": 10.681}, "sites": [["Sr", "2a", 0, 0, 0], ["Ca", "2c", 0, 0.5, 0.25], ["Cu", "2b", 0, 0, 0.5], ["Cu", "2d", 0, 0.5, 0.75], ["F", "8g", 0.1328, 0.291, 0.436], ["F", "8g", 0.1593, 0.783, 0.8077]], "relaxed_in": "r²SCAN+U (U = 3 eV on Cu)", "starting_structure": "a calculated one from the Alexandria database"}, "ground_state": {"method": "r²SCAN+U", "program": "dft", "energy_above_hull_meV_per_atom": 75}, "notes_on_the_results": {"notes": ["By their coarse meshes of k-points, the list's energies can be several meV off.", "The lowest orders that were compared lie within 1 meV per magnetic atom of each other, so in this method the crystal would order only below about 10 K, if at all, unless other pairs of spins couple more strongly.", "Its opposed Cu moments are equal, as in an antiferromagnet, and it counts as ferrimagnetic only because no symmetry relates their sites. Spins are opposed in all of the Cu1–Cu2 pairs at 3.84 Å and in none of the Cu1–Cu1 pairs at 5.52 Å.", "This is the lowest state found from eight collinear starts. The list's distances and energies, per Cu, are from rougher runs with fewer k-points, on the structure relaxed from parallel spins. With the full k-points, and relaxed only where that promised a gain, this state lies 0.5 meV per Cu below parallel spins. Relaxing this order promised next to no gain, so its structure is the one to which the parallel start relaxed. The list leaves out further states, from −0.3 up.", "The electrons with a U may settle in several states, and this is the lowest that a search found in this cell."]}}